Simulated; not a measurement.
{"formula": "Ti2SiN", "space_group": "P6_3/mmc", "property": "optical response and colour of a metal", "method": {"name": "r²SCAN", "program": "dft", "known_error": "In our tests on 21 metals, its reflectance near 633 nm missed the measured one by 4 percentage points in the median, but by 19 to 28 in copper, TiN and AuAl₂, and in an earlier test by 38 in VN."}, "notes": ["The spectrum is that of independent particles, without local fields or spin–orbit coupling. The free electrons' damping isn't calculated, but taken as 0.1 eV. The transitions between bands are smeared by 0.1 eV, and their lifetimes, which would smooth peaks and dips, are left out.", "A reflectance is a flat surface's at normal incidence, and the colour is that of its mirror reflection in daylight. They and ε are means over polarisations. The film is free-standing and has that mean ε, and the sunlight is AM1.5G. The sphere is far smaller than the wavelength, and a value for a range is a mean over photon energy. The dip is the lowest clear local minimum from 390 to 750 nm, and its place is only rough.", "The lowest plasmon is taken as the first energy at which ε₁ rises through zero with an ε₂ under 2, or under 5 if that zero is sharp. The strongest peak of energy loss can lie far higher. Over 8 eV ε₁ often grazes zero, so the plasmon can be many eV wide, and another zero could have counted. Its energy hasn't been tested against measurement."], "values": {"unscreened_plasma_energy_of_free_electrons_eV": 4.94, "least_unscreened_plasma_energy_over_polarisations_eV": 2.64, "polarisation_of_plasmon_and_onset": "across c", "lowest_plasmon_eV": 16.32, "interband_onset_eV": null, "reflectance_percent": {"450 nm": 50, "550 nm": 53, "633 nm": 49, "650 nm": 49}, "permittivity_at_633_nm": {"ε1": 3.9, "ε2": 17}, "dip_in_reflectance": {"wavelength_nm": 670, "reflectance_percent": 49}, "interband_ε2": {"0.5 eV": 42, "0.75 eV": 35, "1 eV": 31, "1.25 eV": 38, "1.5 eV": 20, "2 eV": 17, "3 eV": 16, "5 eV": 9.8}, "colour_CIELAB": {"L*": 77, "a*": -3, "b*": 1, "C*": 3}, "sunlight_absorbed_by_an_opaque_piece_percent": 42, "daylight_through_a_10_nm_film_percent": 22, "width_of_hyperbolic_range_eV": 0.0, "absorption_of_a_small_sphere_in_water_um2_per_um3": {"400 to 700 nm": 14, "700 to 1350 nm": 5.8}, "mean_interband_ε2_from_800_to_2500_nm": 33}, "structure": {"cell": {"a": 2.971, "c": 12.799}, "sites": [["Ti", "4f", "1/3", "2/3", 0.5927], ["Si", "2c", "1/3", "2/3", 0.25], ["N", "2a", 0, 0, 0]], "relaxed_in": "r²SCAN", "starting_structure": "a calculated one, made by putting other elements into a structure from the Materials Project or the Crystallography Open Database and relaxing it with the learned potential PET-OMat"}, "ground_state": {"method": "r²SCAN", "program": "dft", "energy_above_hull_meV_per_atom": 59, "magnetic_order": "none"}, "notes_on_the_results": {"notes": ["The free electrons' plasma energy is 4.94 eV (5.8 across c and 2.6 along c). The plasmon is given for light polarised across c, where the crystal conducts best. That polarisation's ε₁ first rises through zero at 1.80 eV, but with an ε₂ of 16 that is too damped to count as a plasmon. The lowest zero that is sharp, or has little loss, is the plasmon at 16.32 eV.", "Up to 8 eV, the mean ε₂ of the transitions between bands has local peaks of 22 at 2.2 eV, 12 at 5.6 eV and 11 at 6.7 eV. For light polarised across c, the ε₂ of the transitions between bands is already over 1 at 0.3 eV, the lowest energy that is looked at, so no onset is given. A clear window, in which it stays under 1 just above the plasmon, is looked for only where the plasmon lies under 5 eV.", "At 633 nm, depending on the polarisation, it reflects 51% across c and 46% along c, a contrast of 4 points by the unrounded values.", "Between 0.5 and 5 eV, a small sphere of it in water absorbs with its most prominent peak at 4.72 eV, where its cross-section for each volume is 45 μm² per μm³ and ε is 0.97 + 7.1i. The sphere's plasmon needs ε₁ near −3.5 and a small ε₂.", "From 0.31 eV to 1.24 eV, ε₁ is negative for one polarisation and positive for another, and that is the widest of several such stretches. But to count as hyperbolic it has to be larger in size than ε₂ in both, and no such range is 0.05 eV wide. Within that stretch it comes nearest at 0.40 eV, where ε is −159 + 86i across c and 32 + 54i along c."]}, "run_times": {"this_property": ["r²SCAN single point with independent-particle optics (8 atoms, 900 k-points, 52 empty bands): 21 min on 4 vCPUs (Intel Xeon)."]}}